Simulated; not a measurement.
{"conductor": "Ru (hcp)", "boundary": "(11-24)[1-100] symmetric tilt boundary", "disorientation_deg": 76, "guest": "Ag", "series": ["The resistance that guests add to the (11-24)[1-100] symmetric tilt boundary of Ru (hcp)", "The resistance that Ag adds to conductors' grain boundaries"], "method": "Landauer transmission at zero bias between two semi-infinite perfect crystals, from plane-wave PAW DFT in our DFT code, in r²SCAN, PBEsol and LAK (the meta-GGA of Lebeda, Aschebrock and Kümmel), all on one structure. The junction's potential comes from a slab of 118 atoms, with about 15 Å or more of each crystal, k-points that span 38 Å or more, a Gaussian smearing of 0.1 eV and no search for lower electronic states. Each crystal's potential comes from a bulk run of its own. The plane waves fade out smoothly around 450 eV in r²SCAN, 360 eV in PBEsol and 570 eV in LAK. The conductance per area, G, is averaged over the electrons' energies at 300 K, with the atoms at rest, and is summed over 661 inequivalent k-points in r²SCAN, which the program refined. With G₁ and G₂ the perfect crystals' ballistic conductances, the specific resistance is 1/G − (1/G₁ + 1/G₂)/2, a formula that takes the arriving electrons' directions to be randomised. 1 fΩ m² is 10⁻¹⁵ Ω m². Those sizes and methods are of the cell with 3.1 guests per nm². The clean boundary has the same cutoffs, in its own repeat.", "structure_found_by": "The clean boundary is flat, ordered and at 0 K. 1,062 trials on interatomic potentials, ranked by the learned potential PET-MAD, proposed its forms. r²SCAN relaxed the best in a periodic bicrystal, whose boundaries are about 13 Å apart, and this is the lowest that ended soundly, or the simplest that ties with it. It was then set between two perfect crystals at r²SCAN's lattice, which were held at the offset of that bicrystal's grains, and r²SCAN relaxed the 20 Å between them again, in a slab with about 7 Å or more of each. At 1.55 guests per nm², a learned potential proposed the guest's sites, r²SCAN relaxed 5 of them, and the lowest sound one was taken. Each denser cell starts from that site in a smaller repeat, with no new search, so it needn't be the lowest form at its coverage, and whether it would form wasn't calculated. Every cell was relaxed as a bicrystal with guests at one of its two boundaries, whose grains could part and slide, and then between perfect crystals as the clean one was. The guests are an ordered array, and not a random one. The dilute guest had no moment over 0.1 μB, so no cell has spin.", "tests": "On 15 ordered grain boundaries in 11 conductors, 25 Å of each crystal in the slab changed the resistance by at most 0.5%. Relaxing a region about 10 Å thicker around each of those boundaries changed its resistance by at most 2%. As a second code, SIESTA with TBtrans repeated 200 of our smaller ordered boundaries in PBEsol, on the same structures and by the same formula. Of those, 95 had a guest, and 183 were drawn at random. It gave no result on 2 more. Our DFT code's whole resistance differed from SIESTA's by a median 1.3%, and by at most 20%. In seven null tests, in which the guest was the host's own atom in a shaken supercell, the resistance came within 1.5% of the clean boundary's, and our margin for a real change is twice that. Without the refined run, what the guests add in the main method moved by a median 0.2% of the clean boundary's resistance, and by at most 3%, in 51 cells of 19 cases. A null test at copper's coherent twin was then 3.6% off, so without that run the margin is 7% at a boundary that reflects under a tenth.", "lab_check": "We found no usable measurement of what a known amount of an impurity adds to a boundary's resistance. On elemental metals' clean boundaries this method missed its lab check, as in earlier studies, since real polycrystals resisted up to several times as much.", "the_dilute_site": {"about": "In r²SCAN, PBEsol and RPBE, on r²SCAN's structures, scaled to each method's lattice, at a fixed length and at 0 K. A negative energy favours the boundary over the guest's lowest site in the bulk. In 20 tests, twice the area moved such an energy by about 0.04 eV on average (3 to 6% of the mean size), and by 0.2 eV at most. The lab check above isn't of these energies.", "sort": "in place of Ru", "distance_from_the_boundary's_plane_A": 0.0, "segregation_energy_eV": {"r²SCAN": -1.25, "PBEsol": -1.2, "RPBE": -1.19}}, "by_coverage": [{"guests_per_nm2": 1.55, "guests'_spacing_along_their_rows_and_between_those_A": [8.3, 7.7], "doubts": ["Some of these results are doubtful; see the notes after them."], "results": {"r²SCAN": {"specific_resistance_fOhm_m2": 0.682, "conductance_per_fOhm_m2": 0.8005, "perfect_crystal's_ballistic_conductance_per_fOhm_m2": 1.76, "percent_of_channels_reflected": 54.6, "program's_estimate_of_the_k_sum's_error_in_the_conductance_percent": 0.9}, "PBEsol": {"specific_resistance_fOhm_m2": 0.683, "conductance_per_fOhm_m2": 0.7984, "perfect_crystal's_ballistic_conductance_per_fOhm_m2": 1.76, "percent_of_channels_reflected": 54.5, "program's_estimate_of_the_k_sum's_error_in_the_conductance_percent": 0.9}, "LAK": {"specific_resistance_fOhm_m2": 0.689, "conductance_per_fOhm_m2": 0.797, "perfect_crystal's_ballistic_conductance_per_fOhm_m2": 1.77, "percent_of_channels_reflected": 54.9, "program's_estimate_of_the_k_sum's_error_in_the_conductance_percent": 0.9}}, "clean_boundary's_specific_resistance_fOhm_m2": {"r²SCAN": 0.743, "PBEsol": 0.741, "LAK": 0.749}, "added_resistance_fOhm_m2": {"r²SCAN": -0.061, "PBEsol": -0.059, "LAK": -0.06}, "added_as_percent_of_the_clean": {"r²SCAN": -8, "PBEsol": -8, "LAK": -8}, "agreement": "All 3 methods with a value have it lower the resistance, by 8%.", "in_r²SCAN": {"guest's_neighbours_within_1.25_times_its_shortest_bonds_A": {"Ru": [2.78, 2.78, 2.81, 2.81, 2.82, 2.82, 2.83, 2.83, 2.83, 2.83, 2.85, 2.85]}, "widening_over_the_clean_boundary_A": 0.04, "grains'_slide_from_the_start_A": 0.0, "largest_change_in_a_distance_under_3.5_A_from_the_start_A": 0.01, "guest's_Bader_charge_e": -0.1}, "notes_on_the_results": {"doubts": ["In r²SCAN and PBEsol and LAK this cell or the clean one lacks the second, refined self-consistent run, so their difference is less sure.", "In the transmission's longer slab r²SCAN leaves a force of 0.17 eV/Å on a relaxed atom."]}}, {"guests_per_nm2": 3.1, "guests'_spacing_along_their_rows_and_between_those_A": [4.7, 6.9], "doubts": ["Some of these results are doubtful; see the notes after them."], "results": {"r²SCAN": {"specific_resistance_fOhm_m2": 0.682, "conductance_per_fOhm_m2": 0.8004, "perfect_crystal's_ballistic_conductance_per_fOhm_m2": 1.76, "percent_of_channels_reflected": 54.6, "program's_estimate_of_the_k_sum's_error_in_the_conductance_percent": 0.9}, "PBEsol": {"specific_resistance_fOhm_m2": 0.681, "conductance_per_fOhm_m2": 0.7987, "perfect_crystal's_ballistic_conductance_per_fOhm_m2": 1.75, "percent_of_channels_reflected": 54.4, "program's_estimate_of_the_k_sum's_error_in_the_conductance_percent": 0.9}, "LAK": {"specific_resistance_fOhm_m2": 0.693, "conductance_per_fOhm_m2": 0.7946, "perfect_crystal's_ballistic_conductance_per_fOhm_m2": 1.77, "percent_of_channels_reflected": 55.0, "program's_estimate_of_the_k_sum's_error_in_the_conductance_percent": 0.9}}, "clean_boundary's_specific_resistance_fOhm_m2": {"r²SCAN": 0.743, "PBEsol": 0.741, "LAK": 0.749}, "added_resistance_fOhm_m2": {"r²SCAN": -0.061, "PBEsol": -0.06, "LAK": -0.056}, "added_as_percent_of_the_clean": {"r²SCAN": -8, "PBEsol": -8, "LAK": -8}, "agreement": "All 3 methods with a value have it lower the resistance, by 8%.", "in_r²SCAN": {"guest's_neighbours_within_1.25_times_its_shortest_bonds_A": {"Ru": [2.79, 2.8, 2.81, 2.81, 2.81, 2.81, 2.82, 2.82, 2.83, 2.83, 2.84, 2.84]}, "widening_over_the_clean_boundary_A": 0.09, "grains'_slide_from_the_start_A": 0.0, "largest_change_in_a_distance_under_3.5_A_from_the_start_A": 0.06, "guest's_Bader_charge_e": -0.09}, "notes_on_the_results": {"doubts": ["In r²SCAN and PBEsol and LAK this cell or the clean one lacks the second, refined self-consistent run, so their difference is less sure.", "In the transmission's longer slab r²SCAN leaves a force of 0.17 eV/Å on a relaxed atom."]}}], "the_boundary": {"about": "In r²SCAN, for the clean boundary in the periodic bicrystal. A bond joins atoms within 3.24 Å. An atom is disturbed if its neighbours lie, as a root mean square, over a tenth of the shortest bond from their places in either grain.", "lattice_constants_A": [2.704, 2.704, 4.262], "energy_J_m2": 1.985, "excess_volume_A3_per_A2": 0.33, "repeat's_area_A2": 32.3, "the_boundary's_plane_is": "a mirror", "disturbed_atoms_per_nm2": 31.0, "net_bonds_missing_per_nm2": 18.6, "shortest_distances_A": {"bicrystal": {"Ru–Ru": 2.32}, "bulk": {"Ru–Ru": 2.64}}}, "structure_at_3.1_guests_per_nm2": {"guest's_place_among_the_atoms_between_counted_from_0": 22, "repeat_in_the_plane_A": [[4.6836, 0.0, 0.0], [0.0, 6.8859, 0.0]], "lower_crystal": {"fills_the_heights_below_A": 3.093, "vectors_A": [[4.6836, 0.0, 0.0], [0.0, 6.8859, 0.0], [-2.3418, 1.0619, 0.8369]], "atoms_A": [["Ru", 0.391, 1.192, 6.022], ["Ru", 1.952, -0.128, 7.696]]}, "atoms_between_A": [["Ru", 4.292, 1.433, 3.525], ["Ru", 2.736, 4.877, 3.522], ["Ru", 1.953, 2.507, 4.345], ["Ru", 0.389, 5.948, 4.344], ["Ru", 4.292, 3.57, 5.181], ["Ru", 2.734, 0.128, 5.184], ["Ru", 1.953, 4.628, 6.015], ["Ru", 0.39, 1.184, 6.02], ["Ru", 2.734, 2.234, 6.87], ["Ru", 4.291, 5.677, 6.872], ["Ru", 1.956, 6.747, 7.682], ["Ru", 0.384, 3.307, 7.693], ["Ru", 4.295, 0.925, 8.538], ["Ru", 2.735, 4.364, 8.543], ["Ru", 0.417, 5.432, 9.339], ["Ru", 1.925, 1.997, 9.343], ["Ru", 2.716, 6.503, 10.214], ["Ru", 4.315, 3.032, 10.279], ["Ru", 0.385, 0.699, 11.045], ["Ru", 1.939, 4.113, 11.055], ["Ru", 2.737, 1.735, 11.757], ["Ru", 4.27, 5.133, 11.759], ["Ag", 1.938, 6.186, 12.927], ["Ru", 0.409, 2.676, 12.929], ["Ru", 4.271, 5.129, 14.095], ["Ru", 2.739, 1.731, 14.098], ["Ru", 1.94, 4.11, 14.799], ["Ru", 0.385, 0.696, 14.811], ["Ru", 4.316, 3.029, 15.576], ["Ru", 2.717, 6.5, 15.641], ["Ru", 1.926, 1.994, 16.511], ["Ru", 0.418, 5.429, 16.516], ["Ru", 2.736, 4.36, 17.312], ["Ru", 4.297, 0.921, 17.317], ["Ru", 0.385, 3.304, 18.162], ["Ru", 1.957, 6.744, 18.173], ["Ru", 4.292, 5.673, 18.982], ["Ru", 2.735, 2.23, 18.985], ["Ru", 0.391, 1.181, 19.835], ["Ru", 1.954, 4.625, 19.84], ["Ru", 2.735, 0.124, 20.671], ["Ru", 4.294, 3.566, 20.673], ["Ru", 0.39, 5.944, 21.511], ["Ru", 1.954, 2.503, 21.51], ["Ru", 2.737, 4.873, 22.332], ["Ru", 4.293, 1.429, 22.33]], "upper_crystal": {"fills_the_heights_above_A": 22.762, "vectors_A": [[-4.6836, 0.0, 0.0], [0.0, -6.8859, 0.0], [2.3418, -1.0619, 0.8369]], "atoms_A": [["Ru", 4.295, 0.93, 17.322], ["Ru", 2.734, 2.249, 18.996]]}}, "run_times": ["r²SCAN relaxation between two leads, in our DFT code (78 atoms): 11 s on one H200.", "r²SCAN relaxation of a bicrystal and its third vector, in our DFT code (120 atoms): 17 s on one H100.", "r²SCAN relaxation of a bicrystal and its third vector, in our DFT code (120 atoms): 37 s on 32 vCPUs (AMD EPYC).", "r²SCAN relaxation between two leads, in our DFT code (156 atoms): 311 s on 32 vCPUs (AMD EPYC).", "r²SCAN transmission in our DFT code, 2 runs (118 to 236 atoms): 116 to 354 s each on one H100.", "PBEsol transmission in our DFT code, 2 runs (118 to 236 atoms): 116 to 284 s each on one H100.", "LAK transmission in our DFT code, 2 runs (118 to 236 atoms): 156 to 430 s each on one H100.", "r²SCAN transmission in our DFT code (118 atoms): 574 s on 32 vCPUs (AMD EPYC).", "PBEsol transmission in our DFT code (118 atoms): 804 s on 32 vCPUs (AMD EPYC 9755).", "LAK transmission in our DFT code (118 atoms): 1,221 s on 32 vCPUs (Intel Xeon).", "r²SCAN relaxation of a bicrystal and its third vector, in our DFT code, 2 runs (60 atoms): 25 to 179 s each on 16 vCPUs (AMD EPYC, Intel Xeon).", "r²SCAN relaxation between two leads, in our DFT code (78 atoms): 26 s on one H100."]}